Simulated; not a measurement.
{"formula": "NaCu3MnSe4", "space_group": "P-43m", "property": "relaxed structure and formation energy", "method": {"name": "r²SCAN", "program": "dft", "known_error": "On magnetic metals in our tests, it missed measured formation enthalpies by 0.08 eV per atom and volumes by 2% on average. Its competing phases and elements may have used any of our builds. Put on one zero, their energies agreed within 0.13 meV per atom in nine of ten, but about one magnetic run in fifty ended in another state."}, "notes": ["A learned potential took the relaxation's first steps, and DFT finished it. No distortion of lower symmetry was looked for, except any that an order of spins or orbitals brings, so the crystal may be unstable against one.", "The hull is built from a list of measured and predicted phases of these elements, in the same method. Most of those were relaxed by a learned potential and then loosely by DFT, which in a few left the potential's cell as it was.", "In our tests the cohesive energies of 22 transition metals missed by 0.4 eV per atom on average, and a compound carries its elements' errors in proportion.", "The states at the Fermi level are averaged over about 0.1 eV.", "Our list of phases has no other structure of this formula, so none was compared.", "The relaxed crystal is itself among the listed phases, one from the Materials Project.", "r²SCAN can give a metal moments that are too large, or that the real one lacks, and can choose the wrong order."], "caution": "Some of these results are doubtful; see the notes after them.", "values": {"formation_energy_eV_per_atom": -0.499, "energy_above_hull_meV_per_atom": 75, "cohesive_energy_eV_per_atom": 3.4, "band_gap_eV": 0.0, "states_at_fermi_level_per_eV_per_atom": 0.32, "unenhanced_sommerfeld_coefficient_mJ_per_K2_per_mol_of_atoms": 0.75, "density_g_per_cm3": 4.89, "volume_Å3_per_atom": 22.05, "magnetic_order": "ferromagnetic", "kind_of_order_is_decided_in_this_method": true, "net_moment_μB_per_formula_unit": 3.0, "dimensions_of_bonding": 3, "is_polar": false, "nearest_neighbours_Å": {"Mn–Se": 2.36, "Cu–Se": 2.48, "Na–Se": 2.69}, "neighbours": {"Na": "4 Se at 2.69 Å [NaSe₄ tetrahedron]", "Cu": "4 Se at 2.48 Å and 2 Mn at 2.92 Å [CuSe₄ tetrahedron, angles 102 to 113°]", "Mn": "4 Se at 2.36 Å and 6 Cu at 2.92 Å [MnSe₄ tetrahedron]", "Se": "1 Mn at 2.36 Å, 3 Cu at 2.48 Å and 1 Na at 2.69 Å"}, "lowest_mixture_of_other_formulas": [{"formula": "NaCu2Se2", "space_group": "P-3m1", "share_of_atoms": 0.37, "formation_energy_eV_per_atom": -0.565, "structure_is_from": "Alexandria"}, {"formula": "CuMn2Se4", "space_group": "Fd-3m", "share_of_atoms": 0.259, "formation_energy_eV_per_atom": -0.651, "structure_is_by_analogy": true}, {"formula": "Cu3Se2", "space_group": "P-42_1m", "share_of_atoms": 0.185, "formation_energy_eV_per_atom": -0.191, "structure_is_from": "the Materials Project"}, {"formula": "NaCuMnSe2", "space_group": "C2/m", "share_of_atoms": 0.185, "formation_energy_eV_per_atom": -0.865, "structure_is_from": "our own calculations"}], "energy_above_that_mixture_meV_per_atom": 75}, "structure": {"cell": {"a": 5.833}, "sites": [["Na", "1a", 0, 0, 0], ["Cu", "3c", 0, 0.5, 0.5], ["Mn", "1b", 0.5, 0.5, 0.5], ["Se", "4e", 0.2665, 0.2665, 0.2665]], "relaxed_in": "r²SCAN", "before_relaxation": {"source": "a calculated one from the Materials Project", "space_group": "P-43m", "cell": {"a": 5.869}, "sites": [["Na", "1a", 0, 0, 0], ["Cu", "3c", 0, 0.5, 0.5], ["Mn", "1b", 0.5, 0.5, 0.5], ["Se", "4e", 0.269, 0.269, 0.269]]}}, "notes_on_the_results": {"notes": ["Through its 4 Se, Na shares corners with 12 Cu and 4 Mn. Through its 4 Se, Cu shares edges with 2 Mn, and corners with 4 Na and 8 Cu (Cu–Se–Cu 113°). Through its 4 Se, Mn shares edges with 6 Cu, and corners with 4 Na.", "The formation energy is relative to bcc Na, fcc Cu, antiferromagnetic δ-Mn (lower in r²SCAN than its usual form) and trigonal Se.", "The Mn ions lie on a symmetry axis and, by a rough count from the net moment, may have their d level partly filled. Uniform strains that split it led to no clearly lower state, but no run started from a Jahn–Teller distortion that alternates from ion to ion. So r²SCAN could have missed a gap that needs such a distortion, or an order of the orbitals or charges."]}, "run_times": {"relaxation_and_ground_state": ["The learned potential PET-OMat, first guess at the structure, which DFT may not use (9 atoms): 13 s on 4 vCPUs (AMD EPYC).", "r²SCAN single point, 9 runs (spin-polarised): from 9 s (9 atoms, 5×5×5 k-mesh, light settings) to 55 s (18 atoms, 128 k-points, light settings) on 4 vCPUs (Intel Xeon), summing to 3.3 min.", "r²SCAN single point, 4 runs (spin-polarised): from 32 s (18 atoms, 6×6×6 k-mesh) to 86 s (36 atoms, 64 k-points, light settings) on 16 vCPUs (Intel Xeon), summing to 3.2 min.", "r²SCAN relaxation (9 atoms, 256 k-points, spin-polarised, 4 steps): 12 s on 16 vCPUs (Intel Xeon).", "r²SCAN single point with band energies, 2 runs (9 atoms, 500 k-points, spin-polarised): 19 s (bands at 72 k-points) and 19 s (bands at 51 k-points) on 16 vCPUs (Intel Xeon).", "r²SCAN single point with band energies (9 atoms, 500 k-points, bands at 18 k-points, spin-polarised): 30 s on 4 vCPUs (Intel Xeon).", "Together these used 81 vCPU-minutes."]}}